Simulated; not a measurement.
{"formula": "LaAgSb2", "space_group": "P4/nmm", "property": "relaxed structure and ground state", "method": {"name": "PBE+D3", "program": "dft", "in_general": "The crystal is relaxed with density functional theory in a plane-wave PAW code, using PBE+D3, with spin. That is PBE, a GGA functional, with the D3(BJ) correction for dispersion forces. DFT starts from a learned potential's guess (PET-MAD or PET-OMat) where that lies near the starting structure, and from the starting structure too where the guess goes far. A few collinear magnetic orders are tried wherever a moment survives, and the relaxation keeps the starting symmetry unless such an order lowers it. All this is at 0 K, for perfectly ordered crystals, without zero-point energy, spin–orbit coupling or a Hubbard U."}, "values": {"volume_Å3_per_atom": 25.6, "density_g_per_cm3": 7.95, "formation_energy_eV_per_atom": -0.777, "band_gap_eV": 0.0, "magnetic_order": "none"}, "structure": {"origin_choice": 2, "cell": {"a": 4.387, "c": 10.644}, "sites": [["La", "2c", 0.25, 0.25, 0.2601], ["Ag", "2a", 0.75, 0.25, 0], ["Sb", "2b", 0.75, 0.25, 0.5], ["Sb", "2c", 0.25, 0.25, 0.8269]], "relaxed_in": "PBE+D3", "starting_structure": "a calculated one from the Materials Project", "before_relaxation": {"space_group": "P4/nmm", "origin_choice": 2, "cell": {"a": 4.403, "c": 11.067}, "sites": [["La", "2c", 0.25, 0.25, 0.263], ["Ag", "2a", 0.75, 0.25, 0], ["Sb", "2b", 0.75, 0.25, 0.5], ["Sb", "2c", 0.25, 0.25, 0.8333]]}}, "notes_on_the_results": {"notes": ["Relaxed LaAgSb₂: space group P4/nmm, 8 atoms in the primitive cell, 25.60 Å³ per atom, 7.95 g/cm³", "Neighbours: La has 8 Sb (4 at 3.24 and 4 at 3.37 Å) and 4 Ag at 3.53 Å [distorted cuboctahedron]. Ag has 4 Sb at 2.86 Å, 4 Ag at 3.10 Å and 4 La at 3.53 Å. Sb1 has 4 Sb at 3.10 Å and 4 La at 3.37 Å. Sb2 has 4 Ag at 2.86 Å and 4 La at 3.24 Å.", "Formation energy: −0.777 eV per atom, from double hcp La (space group P6_3/mmc), fcc Ag (space group Fm-3m) and rhombohedral Sb (space group R-3m).", "Magnetism: no moments. No lower state came from starting with parallel spins.", "Band gap (PBE+D3): none, so it is a metal. Its electrons could fill whole bands, but these overlap the next by at least 0.81 eV. The density of states at the Fermi level, averaged over about 0.1 eV, is 0.30 per eV per atom."]}, "run_times": {"this_calculation": ["PBE+D3 single point, 5 runs (8 atoms): from 5 s (192 k-points, light settings) to 9 s (432 k-points) on 4 vCPUs (AMD EPYC), summing to 34 s.", "PBE+D3 relaxation (8 atoms, 196 k-points, 6 steps): 12 s on 4 vCPUs (AMD EPYC).", "PBE+D3 single point with band energies (8 atoms, 256 k-points, bands at 121 k-points): 13 s on 4 vCPUs (AMD EPYC).", "s-dftd3, D3 dispersion energies at several volumes (8 atoms): 2 s on 4 vCPUs (AMD EPYC).", "Together these used 4.1 vCPU-minutes."]}}